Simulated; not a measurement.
{"formula": "Y2Ni3PtAs4", "space_group": "P-4m2", "property": "Bader charges", "method": {"name": "r²SCAN, with Bader's analysis of the density", "program": "our DFT code", "known_error": "In our tests on over 100 crystals, our DFT code's and VASP's mean charges of an element differed by 0.01 e in the median, and by about 0.3 e at most, in perchlorates, where our DFT code's match a calculation with all the electrons."}, "notes": ["Sites are numbered by element in the order of the structure's list, and are given only where an element's atoms differ by 0.05 e or more.", "A Bader charge is not an oxidation state: in a salt it's usually smaller, and in an alloy it also counts how the atoms share the space.", "Our own script averages the atoms' charges, and gives any maximum of the density on a bond between two like atoms of a non-metal or metalloid to those atoms.", "Electrons between the atoms, as in an electride, count as an atom's unless the density has a maximum there.", "The values leave out spin–orbit coupling."], "values": {"mean_charges_e": {"Y": 1.78, "Ni": -0.17, "Pt": -0.89, "As": -0.54}, "charges_of_unlike_sites_e": {"Ni1": -0.05, "Ni2": -0.23}, "mean_basin_volumes_Å3": {"Y": 15.2, "Ni": 13.2, "Pt": 20.9, "As": 18.8}}, "structure": {"cell": {"a": 4.209, "c": 9.374}, "sites": [["Y", "2g", 0, 0.5, 0.2539], ["Ni", "1a", 0, 0, 0], ["Ni", "2g", 0, 0.5, 0.6138], ["Pt", "1b", 0.5, 0.5, 0], ["As", "1c", 0.5, 0.5, 0.5], ["As", "1d", 0, 0, 0.5], ["As", "2g", 0, 0.5, 0.8589]], "relaxed_in": "r²SCAN", "starting_structure": "a calculated one from the Alexandria database"}, "ground_state": {"method": "r²SCAN", "program": "our DFT code", "energy_above_hull_meV_per_atom": 92, "magnetic_order": "none"}, "run_times": {"this_property": ["Our DFT code, r²SCAN single point with Bader charges (10 atoms, 576 k-points): 69 s on 4 vCPUs (Intel Xeon)."]}}